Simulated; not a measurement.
{"formula": "K", "space_group": "Im-3m", "property": "the elastic constants, and the bulk, shear and Young's moduli", "method": {"name": "small strains, starting from the crystal as relaxed in LDA", "program": "our DFT code", "run_in": "LDA", "as_run": ["Our DFT code strained the relaxed crystal, in LDA."], "in_general": "The cell is strained slightly along each independent direction, its atoms are relaxed, and the elastic constants are read from the stresses, in the ground state's own method and magnetic order. The moduli are Hill's means for a dense polycrystal at 0 K. They say how a perfect crystal gives at first, and nothing of when it yields or breaks. Our DFT code, VASP or ABINIT gives the forces and stresses, and our own scripts fit the constants to them. Outside our DFT code they also relax the atoms, and they correct VASP's stress for its cutoff."}, "notes": ["Our DFT code strained the relaxed crystal, in LDA."], "caution": "Some of these results are doubtful; see the notes after them.", "values": {"bulk_modulus_in_GPa": 5, "shear_modulus_in_GPa": 1, "Young's_modulus_in_GPa": 4}, "structure": {"cell": {"a": 5.042}, "sites": [["K", "2a", 0, 0, 0]], "relaxed_in": "LDA", "starting_structure": "a measured one from the Crystallography Open Database"}, "notes_on_the_results": {"notes": ["Elastic constants in GPa (atoms relaxed under strains of about 2%): C₁₁ = 5.0, C₁₂ = 4.2, C₄₄ = 3.2.", "A polycrystal, by Hill's mean: bulk modulus 4.5 GPa, shear modulus 1.5 GPa, Young's modulus 4.0 GPa, Poisson's ratio 0.35. The crystal is so anisotropic that the mean is only a rough guide, since Reuss's and Voigt's bounds put the shear modulus between 0.8 and 2.1 GPa."]}, "run_times": {"this_calculation": ["Our DFT code, LDA relaxation in a fixed cell for the elastic constants, 2 runs (1 atom, 19×19×19 k-mesh, 1 step): 5 s each on 4 vCPUs (AMD EPYC)."]}}